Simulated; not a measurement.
{"formula": "In5Cl4F3", "space_group": "C2/m", "property": "electric field gradients and quadrupole couplings", "method": {"name": "r²SCAN+rVV10", "program": "dft", "known_error": "In our tests on 74 crystals, 83 quadrupole couplings of various elements lay typically 10% from the measured ones, and within 25% four times in five, though small ones can be far off."}, "notes": ["The gradients are for atoms at rest. Vzz is the tensor's principal value of largest size. A coupling is the size of eQVzz/h, for the isotope's tabulated quadrupole moment Q (Stone, IAEA, INDC(NDS)-0833, 2021). A site's number counts its element's sites in the structure's order.", "Spin–orbit coupling is left out, which can move the gradients at and beside In. In our tests it moved some heavy elements' by next to nothing, and Bi's in Bi₂Se₃ by over half.", "The remaining notes are on the crystal's structure and ground state.", "The gap of a halide in r²SCAN+rVV10 is typically 25 to 35% too narrow, by our tests."], "caution": "The crystal's structure or ground state is in some doubt; see the notes after the results.", "structure": {"cell": {"a": 15.032, "b": 4.238, "c": 12.536, "beta": 131.31}, "sites": [["In", "2a", 0, 0, 0], ["In", "4i", 0.3408, 0, 0.2919], ["In", "4i", 0.4142, 0, 0.6923], ["Cl", "4i", 0.1281, 0, 0.9456], ["Cl", "4i", 0.148, 0, 0.534], ["F", "2b", 0, 0.5, 0], ["F", "4i", 0.152, 0, 0.2184]], "relaxed_in": "r²SCAN+rVV10", "starting_structure": "a calculated one from the Alexandria database"}, "values": {"sites": {"In1": {"Vzz_1e21_V_per_m2": -8.02, "asymmetry": 0.55, "isotope": "115In", "quadrupole_coupling_size_MHz": 150, "highest_NQR_line_MHz": 24.3}, "In2": {"Vzz_1e21_V_per_m2": -9.11, "asymmetry": 0.06, "isotope": "115In", "quadrupole_coupling_size_MHz": 170, "highest_NQR_line_MHz": 28.3}, "In3": {"Vzz_1e21_V_per_m2": -2.52, "asymmetry": 0.03, "isotope": "115In", "quadrupole_coupling_size_MHz": 47.0, "highest_NQR_line_MHz": 7.84}, "Cl1": {"Vzz_1e21_V_per_m2": 11.2, "asymmetry": 0.43, "Vzz_axis": "towards a neighbouring In", "isotope": "35Cl", "quadrupole_coupling_size_MHz": 22.2, "highest_NQR_line_MHz": 11.4}, "Cl2": {"Vzz_1e21_V_per_m2": -3.45, "asymmetry": 0.07, "Vzz_axis": "towards a neighbouring In", "isotope": "35Cl", "quadrupole_coupling_size_MHz": 6.82, "highest_NQR_line_MHz": 3.41}, "F1": {"Vzz_1e21_V_per_m2": 11.7, "asymmetry": 0.25}, "F2": {"Vzz_1e21_V_per_m2": 6.0, "asymmetry": 0.48}}}, "ground_state": {"method": "r²SCAN+rVV10", "program": "dft", "energy_above_hull_meV_per_atom": 47, "magnetic_order": "none"}, "notes_on_the_results": {"notes": ["By Löwdin's projections, Cl1's p orbital along the axis of Vzz holds 1.68 electrons, and the two across it 1.87 each on average; Cl2's p orbital along the axis of Vzz holds 1.85 electrons, and the two across it 1.78 each on average. These counts move charge from anions to cations, so they compare only between sites with like neighbours, and to about 0.03 electron. In our tests an imbalance of under 0.2 electron followed the gradient poorly.", "The remaining notes are on the crystal's structure and ground state.", "The crystal's relaxation moved far from the starting structure."]}, "run_times": {"this_property": ["r²SCAN+rVV10 single point with electric field gradients (12 atoms, 135 k-points): 10 s on 16 vCPUs (Intel Xeon).", "r²SCAN+rVV10 single point (12 atoms, 135 k-points): 15 s on 16 vCPUs (Intel Xeon).", "Together these used 6.7 vCPU-minutes."]}}